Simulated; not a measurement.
{"formula": "MgAlBO4", "space_group": "Pnma", "property": "Seebeck coefficient against doping and temperature", "of": {"carriers": "holes"}, "method": {"name": "Boltzmann equation at a constant relaxation time, on r²SCAN's bands with spin–orbit coupling", "program": "The DFT code and BoltzTraP2 26.3.1", "known_error": "In our only tests with gaps over 1 eV in r²SCAN, on three oxides and TiCoSb, whose gaps reach 2.2 eV, it fell short of all 14 measured coefficients, typically by a third. Our checks add no k-points between the lines that a note describes, so a value can occasionally be off by several times what they show, above all where many bands cross near an edge, as in a supercell."}, "notes": ["Each mass is that of one parabolic band with as many holes and the same conductivity or Seebeck coefficient.", "The values without an axis are for grains of all orientations side by side.", "While one sign of carrier conducts, the coefficient depends on how the relaxation time changes with energy, and not on its length. The second set of values has scattering in proportion to the density of states, which in doped crystals missed measurements by more, nearly always falling short, and sometimes had the wrong sign.", "Doping only moves the Fermi level in the static crystal's bands, which is crude at 10²¹ per cm³. Phonon drag and polarons are left out, and whether the crystal can be so doped or so heated isn't calculated.", "The remaining notes are on the crystal's structure and ground state.", "The gap in r²SCAN is typically 20 to 30% too narrow, by our tests."], "caution": "Some of these results are doubtful; see the notes after them.", "structure": {"cell": {"a": 9.867, "b": 5.673, "c": 4.325}, "sites": [["Mg", "4c", 0.2243, 0.25, 0.4858], ["Al", "4a", 0, 0, 0], ["B", "4c", 0.4128, 0.25, 0.9086], ["O", "4c", 0.056, 0.25, 0.756], ["O", "4c", 0.4193, 0.25, 0.2404], ["O", "8d", 0.1489, 0.5387, 0.2649]], "relaxed_in": "r²SCAN", "starting_structure": "a measured one from the Crystallography Open Database"}, "values": {"net_doping_per_cm3": [1e+18, 1e+19, 1e+20, 1e+21], "seebeck_coefficient_microvolt_per_K": {"300 K": [703, 505, 308, 124], "600 K": [781, 582, 385, 192], "900 K": [828, 630, 432, 237]}, "seebeck_coefficient_with_scattering_by_density_of_states_microvolt_per_K": {"300 K": [674, 476, 278, 84], "600 K": [736, 537, 339, 142], "900 K": [779, 581, 383, 186]}, "seebeck_coefficient_by_axis_microvolt_per_K": {"a": {"300 K": [752, 554, 359, 195], "600 K": [859, 660, 462, 266], "900 K": [894, 695, 497, 298]}, "b": {"300 K": [705, 507, 310, 129], "600 K": [789, 590, 393, 201], "900 K": [834, 636, 438, 242]}, "c": {"300 K": [698, 499, 302, 112], "600 K": [761, 563, 364, 168], "900 K": [805, 607, 408, 212]}}, "conductivity_over_relaxation_time_1e18_per_ohm_m_s": {"300 K": [0.0088, 0.088, 0.87, 8.0], "600 K": [0.0068, 0.068, 0.68, 6.2], "900 K": [0.0051, 0.051, 0.5, 4.7]}, "conductivity_over_relaxation_time_by_axis_1e18_per_ohm_m_s": {"a": {"300 K": [0.0015, 0.015, 0.15, 1.7], "600 K": [0.002, 0.02, 0.2, 2.2], "900 K": [0.0021, 0.021, 0.21, 2.2]}, "b": {"300 K": [0.0093, 0.093, 0.92, 8.5], "600 K": [0.0075, 0.075, 0.75, 7.0], "900 K": [0.0058, 0.058, 0.57, 5.4]}, "c": {"300 K": [0.016, 0.16, 1.5, 14], "600 K": [0.011, 0.11, 1.1, 9.5], "900 K": [0.0073, 0.073, 0.72, 6.5]}}, "fermi_level_below_the_valence_band_top_eV": {"300 K": [-0.16, -0.1, -0.03, 0.05], "600 K": [-0.36, -0.24, -0.12, 0.01], "900 K": [-0.6, -0.42, -0.24, -0.05]}, "conductivity_mass_in_electron_masses": {"300 K": [3.2, 3.2, 3.2, 3.5], "600 K": [4.1, 4.1, 4.2, 4.5], "900 K": [5.6, 5.6, 5.6, 6.0]}, "seebeck_mass_in_electron_masses": {"300 K": [5.1, 5.1, 5.0, 4.7], "600 K": [4.6, 4.6, 4.6, 4.5], "900 K": [4.5, 4.5, 4.5, 4.4]}, "highest_power_factor_over_relaxation_time_1e10_W_per_m_K2_s": {"300 K": 13, "600 K": 23, "900 K": 26}, "doping_at_that_power_factor_per_cm3": {"300 K": 6e+20, "600 K": 1e+21, "900 K": 1e+21}, "seebeck_coefficient_at_that_power_factor_microvolt_per_K": {"300 K": 160, "600 K": 192, "900 K": 237}, "gap_of_these_bands_eV": 7.16}, "ground_state": {"method": "r²SCAN", "program": "dft", "energy_above_hull_meV_per_atom": 0, "magnetic_order": "none"}, "notes_on_the_results": {"notes": ["The bands have a gap of 7.16 eV, against a gap of 7.16 eV without spin–orbit coupling.", "Within 0.3 eV of their top, the valence bands have maxima at the zone-boundary point k = (0.5, 0, 0.5) (one valley, shared by 2 bands), at a point near k = (0, 0.25, 0) (2 valleys, 0.09 eV lower), at the zone-boundary point k = (0.5, 0.5, 0) (one valley, 0.19 eV lower), at Γ (one valley, 0.23 eV lower) and further off at other points. Here k is in the reciprocal axes of the conventional cell. Valleys with a barrier of under 15 meV between them count as one. Where two bands cross, the interpolation can make the crossing look like a valley.", "The sums count the calculated bands' states within 1.2 eV of the band edges, with BoltzTraP2's limit on the Fermi function's argument (fd._FD_XMAX) set to 60. For the second set, our script finds the mean squared velocity at each energy in bins of 0.005 meV, on up to eight randomly shifted k-meshes.", "BoltzTraP2 interpolated the bands from 384 k-points that symmetry leaves distinct, and misses further points near the edges by about 1 meV. The crystal's lattice planes lie up to 9.9 Å apart, so each k-point near a band edge was put on a line of 12 across the zone, at right angles to those planes. As a check, the sums were repeated with lines of half as many, and with a Fourier series that is smoother from one line to the next, each time with other random shifts. That changes the given tables of Seebeck coefficients and conductivities by 4% or less, with a coefficient's size taken as at least 86 μV/K and at most 500.", "The highest power factor is sought among the dopings of 10¹⁷ to 10²¹ per cm³ that give the coefficient the carriers' own sign, and leave the Fermi level within 0.5 eV of the gap. At 600 and 900 K it is still rising at one of those limits."]}, "run_times": {"this_property": ["r²SCAN+SOC single point with band energies, 3 runs (28 atoms, 40 k-points): from 23 s (bands at 40 k-points) to 42 s (bands at 94 k-points) on 16 vCPUs (AMD EPYC), summing to 89 s.", "r²SCAN+SOC single point with band energies, 2 runs (28 atoms, 40 k-points): 44 s (bands at 128 k-points) and 88 s (bands at 129 k-points) on 16 vCPUs (Intel Xeon).", "BoltzTraP2, band interpolation and Boltzmann transport, 3 runs (28 atoms, 18 bands): from 29 s (255 irreducible k-points) to 32 s (384 irreducible k-points) on 4 vCPUs (AMD EPYC), summing to 92 s.", "BoltzTraP2, band interpolation and search for valleys (28 atoms, 18 bands, 133 irreducible k-points): 3 s on 4 vCPUs (Intel Xeon).", "Together these used 65 vCPU-minutes."]}}